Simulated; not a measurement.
{"formula": "Pb7Br2F12", "space_group": "P-6", "property": "phonon spectrum", "method": {"name": "harmonic phonons by finite displacements in r²SCAN", "program": "Our DFT code for the forces and phonopy 4.13 for the interpolation, with our own scripts for the force constants and sums", "known_error": "In our tests of r²SCAN, 11 of 136 crystals with a measured structure had an imaginary mode, and in 7 crystals whose lowest mode was at 20i to 73i cm⁻¹, VASP's lay within 9 cm⁻¹ of it."}, "notes": ["The force constants are from frozen waves at 4 distinct wavevectors, on a superlattice that is at least 8 Å across.", "The LO–TO splitting is from Born charges and ε∞ found by perturbation theory in our DFT code with r²SCAN.", "The zone's boundary is listed only where a wave doubles the cell.", "The dispersion's lines are in the reciprocal axes of the conventional cell, and run from Γ up to the wave that doubles the primitive cell. A point with * is interpolated, which is least sure for the lowest branches, and can make a real mode imaginary. At ζ = 0 the longitudinal modes have their shift for that direction. On a superlattice under 10 Å across, a low mode with * can be off by half or more, as one was in our test of HfVGe.", "A negative frequency is an imaginary one.", "The vibrations are calculated without spin–orbit coupling, which can shift them with such heavy atoms.", "The remaining notes are on the crystal's structure and ground state.", "Without spin–orbit coupling, the gap in r²SCAN of a halide of Tl or Pb is typically about 10% too narrow.", "With spin–orbit coupling a gap in r²SCAN is usually too narrow, so it needn't be nearer the real one than the gap without."], "caution": "Some of these results are doubtful; see the notes after them.", "values": {"has_imaginary_modes": true, "most_imaginary_frequency_cm-1": -48, "most_imaginary_at": "Γ", "highest_frequency_cm-1": 356, "optical_frequencies_at_gamma_cm-1": [-48, 35, 35, 38, 38, 43, 46, 49, 49, 58, 58, 62, 71, 71, 74, 83, 83, 83, 84, 89, 89, 92, 100, 102, 102, 115, 115, 128, 128, 136, 158, 161, 161, 166, 166, 166, 167, 182, 182, 191, 211, 211, 220, 220, 226, 226, 230, 230, 241, 241, 242, 246, 255, 255, 269, 269, 309, 309, 314, 351], "frequencies_at_zone_boundary_cm-1": {"M": [-47, 25, 25, 26, 30, 33, 38, 42, 42, 44, 49, 51, 52, 60, 61, 66, 76, 78, 81, 82, 82, 87, 91, 94, 98, 102, 103, 108, 120, 127, 129, 129, 142, 151, 156, 164, 168, 169, 172, 176, 179, 199, 207, 208, 209, 218, 225, 227, 228, 234, 237, 240, 242, 244, 254, 256, 263, 274, 286, 300, 326, 339, 356], "L": [-33, 7, 16, 47, 48, 48, 51, 53, 58, 63, 65, 67, 69, 74, 74, 80, 86, 87, 87, 89, 90, 95, 100, 100, 102, 104, 110, 113, 116, 120, 127, 131, 139, 146, 147, 154, 160, 163, 165, 166, 171, 177, 192, 192, 193, 199, 201, 203, 212, 214, 216, 217, 221, 236, 237, 238, 289, 297, 299, 301, 305, 313, 318], "A": [-33, -14, -14, 47, 47, 49, 53, 58, 58, 63, 63, 69, 69, 70, 71, 84, 84, 89, 89, 92, 92, 95, 100, 100, 101, 103, 108, 113, 121, 121, 125, 125, 139, 144, 144, 155, 162, 162, 164, 164, 164, 181, 186, 194, 194, 201, 201, 201, 216, 216, 223, 224, 224, 235, 235, 235, 285, 299, 302, 302, 304, 313, 313]}, "dispersion_cm-1": {"(ζ, 0, 0)": {"ζ = 0": [-48, 0, 0, 0, 35, 38, 38, 41, 43, 46, 49, 49, 58, 58, 62, 71, 74, 82, 83, 83, 84, 85, 89, 92, 100, 100, 102, 110, 115, 128, 128, 129, 136, 158, 161, 166, 166, 166, 167, 173, 182, 191, 211, 211, 214, 220, 226, 226, 226, 230, 237, 241, 242, 246, 255, 255, 268, 269, 284, 309, 314, 349, 351], "ζ = 1/4*": [-48, 14, 15, 24, 34, 35, 38, 38, 42, 44, 49, 50, 53, 59, 65, 72, 75, 78, 80, 82, 82, 87, 91, 95, 97, 100, 104, 109, 117, 127, 128, 129, 138, 156, 158, 165, 167, 168, 170, 174, 180, 194, 209, 210, 212, 219, 225, 227, 228, 232, 237, 240, 243, 244, 255, 255, 267, 271, 285, 303, 321, 343, 355], "ζ = 1/2": [-47, 25, 25, 26, 30, 33, 38, 42, 42, 44, 49, 51, 52, 60, 61, 66, 76, 78, 81, 82, 82, 87, 91, 94, 98, 102, 103, 108, 120, 127, 129, 129, 142, 151, 156, 164, 168, 169, 172, 176, 179, 199, 207, 208, 209, 218, 225, 227, 228, 234, 237, 240, 242, 244, 254, 256, 263, 274, 286, 300, 326, 339, 356]}, "(ζ, ζ, 0)": {"ζ = 0": [-48, 0, 0, 0, 35, 38, 38, 41, 43, 46, 49, 49, 58, 58, 62, 71, 74, 82, 83, 83, 84, 85, 89, 92, 100, 100, 102, 110, 115, 128, 128, 129, 136, 158, 161, 166, 166, 166, 167, 173, 182, 191, 211, 211, 214, 220, 226, 226, 226, 230, 237, 241, 242, 246, 255, 255, 268, 269, 284, 309, 314, 349, 351], "ζ = 1/3*": [-47, 24, 25, 27, 32, 32, 33, 36, 44, 47, 52, 52, 54, 64, 66, 67, 68, 76, 78, 81, 83, 90, 92, 92, 97, 100, 105, 114, 116, 126, 129, 130, 147, 148, 154, 165, 167, 168, 172, 178, 178, 200, 207, 209, 210, 214, 225, 227, 231, 236, 237, 240, 240, 244, 254, 256, 263, 277, 285, 301, 328, 335, 355], "ζ = 1/2": [-47, 25, 25, 26, 30, 33, 38, 42, 42, 44, 49, 51, 52, 60, 61, 66, 76, 78, 81, 82, 82, 87, 91, 94, 98, 102, 103, 108, 120, 127, 129, 129, 142, 151, 156, 164, 168, 169, 172, 176, 179, 199, 207, 208, 209, 218, 225, 227, 228, 234, 237, 240, 242, 244, 254, 256, 263, 274, 286, 300, 326, 339, 356]}, "(0, 0, ζ)": {"ζ = 0": [-32, 0, 0, 0, 35, 35, 38, 38, 44, 46, 49, 49, 58, 58, 62, 71, 71, 83, 83, 83, 84, 89, 89, 92, 100, 102, 102, 115, 115, 128, 128, 136, 139, 158, 161, 161, 166, 166, 166, 182, 182, 191, 211, 211, 220, 220, 220, 226, 228, 230, 230, 241, 241, 246, 255, 255, 269, 269, 309, 309, 314, 321, 351], "ζ = 1/4*": [25, 25, 28, 41, 41, 42, 50, 50, 56, 58, 58, 69, 69, 70, 75, 82, 82, 83, 88, 89, 89, 92, 92, 94, 103, 103, 103, 109, 109, 122, 122, 134, 138, 146, 146, 154, 174, 174, 174, 185, 185, 189, 194, 201, 201, 211, 211, 213, 220, 220, 227, 234, 234, 240, 250, 250, 283, 283, 299, 303, 303, 309, 319], "ζ = 1/2": [-33, -14, -14, 47, 47, 49, 53, 58, 58, 63, 63, 69, 69, 70, 71, 84, 84, 89, 89, 92, 92, 95, 100, 100, 101, 103, 108, 113, 121, 121, 125, 125, 139, 144, 144, 155, 162, 162, 164, 164, 164, 181, 186, 194, 194, 201, 201, 201, 216, 216, 223, 224, 224, 235, 235, 235, 285, 299, 302, 302, 304, 313, 313]}}, "density_of_states": {"bin_width_cm-1": 20, "percent_of_modes": [1, 5, 9, 9, 13, 8, 5, 5, 7, 5, 8, 7, 4, 1, 4, 4, 1, 0], "percent_imaginary": 1.1}, "mean_frequency_cm-1": null, "zero_point_energy_meV_per_atom": null, "vibrational_entropy_J_per_K_mol_atoms": null, "isochoric_heat_capacity_J_per_K_mol_atoms": null}, "structure": {"cell": {"a": 10.349, "c": 4.011}, "sites": [["Pb", "1a", 0, 0, 0], ["Pb", "3j", 0.4099, 0.0993, 0], ["Pb", "3k", 0.1062, 0.7133, 0.5], ["Br", "1c", "1/3", "2/3", 0], ["Br", "1f", "2/3", "1/3", 0.5], ["F", "3j", 0.1165, 0.276, 0], ["F", "3j", 0.4337, 0.3852, 0], ["F", "3k", 0.0402, 0.4247, 0.5], ["F", "3k", 0.2049, 0.1267, 0.5]], "relaxed_in": "r²SCAN", "starting_structure": "a measured one from the Crystallography Open Database"}, "ground_state": {"method": "r²SCAN", "program": "our DFT code", "energy_above_hull_meV_per_atom": 0, "magnetic_order": "none"}, "notes_on_the_results": {"notes": ["There are imaginary modes at 4 of the 4 wavevectors that were calculated. The lowest calculated mode is 48i cm⁻¹ at Γ. It has 76% of its kinetic energy on Pb and 23% on F, and moves the atoms mostly along c. So the crystal would distort at 0 K, unless zero-point motion prevents it. Heat can make such a structure stable, which harmonic phonons can't show.", "The optical frequencies at Γ are without the shift of the longitudinal modes, which takes none above the highest.", "The sums over the modes don't count as values, since they need every mode to be real. With every imaginary mode, which is 1.1% of all, taken as a real one of the same size, the sums over the zone give a mean frequency of 147 cm⁻¹, a zero-point energy of 27.4 meV per atom, and at 298 K an entropy of 39.4 and a heat capacity of 23.6 J/(K·mol of atoms). The lowest gap in the spectrum runs from 256 to 263 cm⁻¹."]}, "run_times": {"this_property": ["Our DFT code, r²SCAN single point (21 atoms, 72 k-points): 24 s on 4 vCPUs (AMD EPYC).", "Our DFT code, r²SCAN single point, 115 runs: from 11 s (21 atoms, 72 k-points) to 61 s (42 atoms, 36 k-points) on 16 vCPUs, summing to 48 min.", "Our DFT code, r²SCAN DFPT permittivity and Born charges with their ground state (21 atoms, 54 k-points, further k-points of its own for the field's response): 19 s on 16 vCPUs (AMD EPYC).", "phonopy, phonon spectrum and thermal properties from given force constants (21 atoms): 7 s on 4 vCPUs (AMD EPYC).", "phonopy, phonon density of states from given force constants (21 atoms): 4 s on 4 vCPUs (AMD EPYC).", "phonopy, phonon dispersion from given force constants (21 atoms): 2 s on 4 vCPUs (AMD EPYC).", "Together these used 13 vCPU-hours."]}}